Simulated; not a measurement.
{"formula": "TiSb", "space_group": "P6_3/mmc", "property": "orbital make-up of the electronic states", "method": {"name": "r²SCAN, with Löwdin's projections of the states", "program": "our DFT code", "known_error": "In our tests on 61 crystals, our DFT code and VASP agreed within 0.05 eV on a centre and 1 point on a share nine times in ten, but another choice of orbitals often changes a share by 10 to 60% of itself, and typically moves a centre by 0.1 eV, or by 0.3 for an early metal's d and 0.7 for a metal's p."}, "notes": ["Our DFT code projects the states on free atoms' orbitals, made orthogonal by Löwdin's method, and our own script averages over energy, so counts and shares are approximate.", "A shell's centre is the mean energy of the middle 80% of its filled states, over all its element's atoms, and its marks are the means around their 10% and 90% points. Its count includes its share of the bonds, so a formally empty shell has one too.", "Energies are from the Fermi level, and states are counted down to −17 eV. A shell may have gaps between its marks, so its centre is a mean and needn't be a level. Weight in a distant band can pull a mark far out, and the centre too.", "Densities of states are of both spins, and are converged to about 5%, except beside narrow peaks and in dips. Those at the Fermi level are averaged over about 0.1 eV, so beside a steep edge they take in its tail.", "The rest of the states lies in shells that aren't named, such as most elements' outer s, or in no orbital, as between the atoms. Most metals' empty p shells aren't projected on, so their neighbours' counts and shares take in part of that weight.", "These states are calculated without spin–orbit coupling, which would split Sb 5p."], "caution": "The crystal's structure or ground state is in some doubt; see the notes after the results.", "values": {"filled_shells": {"Ti 3d": {"electrons_per_atom": 2.9, "centre_eV": -1.94, "lower_mark_eV": -5.1, "upper_mark_eV": -0.2}, "Sb 5s": {"electrons_per_atom": 1.6, "centre_eV": -9.87, "lower_mark_eV": -10.9, "upper_mark_eV": -8.0}, "Sb 5p": {"electrons_per_atom": 3.8, "centre_eV": -3.16, "lower_mark_eV": -4.9, "upper_mark_eV": -1.8}}, "states_at_the_fermi_level_per_eV_per_atom": 0.77, "mean_states_per_eV_per_atom_in_ranges_from_the_fermi_level": {"−1.5 to 0 eV": 0.42, "−0.3 to 0 eV": 0.7, "0 to 0.3 eV": 0.74, "0 to 1.5 eV": 1.45}, "shares_at_the_fermi_level_percent": {"Ti 3d": 93, "Sb 5p": 2, "the rest": 4}, "states_at_the_fermi_level_per_eV_per_atom_of_its_element": {"Ti 3d": 1.45, "Sb 5s": 0.001, "Sb 5p": 0.036}}, "structure": {"cell": {"a": 4.053, "c": 6.194}, "sites": [["Ti", "2a", 0, 0, 0], ["Sb", "2c", "1/3", "2/3", 0.25]], "relaxed_in": "r²SCAN", "starting_structure": "a measured one from the Crystallography Open Database"}, "ground_state": {"method": "r²SCAN", "program": "our DFT code", "energy_above_hull_meV_per_atom": 0, "magnetic_order": "antiferromagnetic", "kind_of_order_is_decided_in_this_method": false}, "notes_on_the_results": {"notes": ["Within 1.5 eV of the Fermi level the density of states, per eV and atom and averaged over about 0.1 eV, is highest (2.14) at +0.75 eV. Within 1.5 eV of the Fermi level it is lowest (0.21) at −1.15 eV.", "The remaining notes are on the crystal's structure and ground state.", "Only estimates put some other structures of this formula higher, so one may still be lower. They rest partly on a stored DFT result in our DFT code's r²SCAN+rVV10, shifted by a fit to the scale of our DFT code's r²SCAN, and partly on structures that a learned potential relaxed, and DFT didn't.", "The magnetic order is undecided, since the lowest states are too close to rank with confidence. DFT often gives a metal weak moments that the real one lacks, so this one's may not be real."]}, "run_times": {"this_property": ["Our DFT code, r²SCAN single point with density of states (8 atoms, 270 k-points, 1,760-point k-mesh for the density of states, spin-polarised): 17 s on 16 vCPUs (AMD EPYC)."]}}